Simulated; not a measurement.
{"formula": "CsErZnSe3", "space_group": "Cmcm", "property": "an insulator's quasiparticle gap, as photoemission measures it", "method": {"name": "a repeat of G₀W₀, starting from the crystal as relaxed in r²SCAN+rVV10", "program": "Our DFT code for the ground state", "settings": {"start": "r²SCAN"}, "as_run": ["VASP couldn't repeat G₀W₀ from r²SCAN. VASP has no PAW file for GW of Er."], "the_first_calculation_in_general": "One step of many-body perturbation theory corrects a starting functional's band edges for screened exchange and correlation. Excitons, phonons and spin–orbit coupling, which usually lower absorption edges, are left out. Started from r²SCAN it averaged 0.1 eV above 24 simple solids' measured gaps, and started from HSE06 0.3, scattering by 0.2. From r²SCAN, shallow filled d levels left gaps too narrow, by 1.4 eV in CuCl and 0.5 in ZnO, probably partly because our basis is incomplete. Our DFT code calculates the quasiparticle levels. Our own scripts extrapolate them in plane waves and k-points, interpolate the corrections onto the crystal's denser bands, and for heavy atoms may estimate spin–orbit coupling from its effect in r²SCAN.", "caveats": ["Our PAW files hold the 4f electrons of Er in the core, as those of a trivalent ion, so its 4f moments and levels are left out unless a method treats that shell by name."]}, "structure": {"cell": {"a": 4.092, "b": 15.799, "c": 10.8}, "sites": [["Cs", "4c", 0, 0.2587, 0.25], ["Er", "4a", 0, 0, 0], ["Zn", "4c", 0, 0.5407, 0.25], ["Se", "4c", 0, 0.946, 0.25], ["Se", "8f", 0, 0.3817, 0.5564]], "relaxed_in": "r²SCAN+rVV10", "starting_structure": "a measured one from the Crystallography Open Database"}, "values": {}, "notes_on_the_results": {"notes": ["VASP couldn't repeat G₀W₀ from r²SCAN. VASP has no PAW file for GW of Er."]}}